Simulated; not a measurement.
{"formula": "ZnGa2", "space_group": "I4/mmm", "property": "orbital make-up of the electronic states", "method": {"name": "r²SCAN, with Löwdin's projections of the states", "program": "our DFT code", "known_error": "In our tests on 61 crystals, our DFT code and VASP agreed within 0.05 eV on a centre and 1 point on a share nine times in ten, but another choice of orbitals often changes a share by 10 to 60% of itself, and typically moves a centre by 0.1 eV, or by 0.3 for an early metal's d and 0.7 for a metal's p."}, "notes": ["Our DFT code projects the states on free atoms' orbitals, made orthogonal by Löwdin's method, and our own script averages over energy, so counts and shares are approximate.", "A shell's centre is the mean energy of the middle 80% of its filled states, over all its element's atoms, and its marks are the means around their 10% and 90% points. Its count includes its share of the bonds, so a formally empty shell has one too.", "In our tests against measurement (in arXiv:1505.05245 and arXiv:2007.11150), r²SCAN put the d states of Zn and Cd 1.6 to 3.2 eV too high.", "Energies are from the Fermi level, and states are counted down to −17 eV. A shell may have gaps between its marks, so its centre is a mean and needn't be a level. Weight in a distant band can pull a mark far out, and the centre too.", "Densities of states are of both spins, and are converged to about 5%, except beside narrow peaks and in dips. Those at the Fermi level are averaged over about 0.1 eV, so beside a steep edge they take in its tail.", "The rest of the states lies in shells that aren't named, such as most elements' outer s, or in no orbital, as between the atoms. Most metals' empty p shells aren't projected on, so their neighbours' counts and shares take in part of that weight."], "values": {"filled_shells": {"Zn 3d": {"electrons_per_atom": 10.0, "centre_eV": -7.79, "lower_mark_eV": -8.2, "upper_mark_eV": -7.4}, "Ga 4s": {"electrons_per_atom": 1.3, "centre_eV": -5.57, "lower_mark_eV": -10.2, "upper_mark_eV": -1.0}, "Ga 4p": {"electrons_per_atom": 2.2, "centre_eV": -4.42, "lower_mark_eV": -9.3, "upper_mark_eV": -0.8}}, "states_at_the_fermi_level_per_eV_per_atom": 0.35, "mean_states_per_eV_per_atom_in_ranges_from_the_fermi_level": {"−1.5 to 0 eV": 0.33, "−0.3 to 0 eV": 0.36, "0 to 0.3 eV": 0.34, "0 to 1.5 eV": 0.33}, "shares_at_the_fermi_level_percent": {"Ga 4p": 55, "Ga 4s": 26, "Zn 3d": 1, "the rest": 19}, "states_at_the_fermi_level_per_eV_per_atom_of_its_element": {"Zn 3d": 0.01, "Ga 4s": 0.13, "Ga 4p": 0.28}}, "structure": {"cell": {"a": 2.859, "c": 12.147}, "sites": [["Zn", "2a", 0, 0, 0], ["Ga", "4e", 0, 0, 0.3391]], "relaxed_in": "r²SCAN", "starting_structure": "a calculated one from the Alexandria database"}, "ground_state": {"method": "r²SCAN", "program": "our DFT code", "energy_above_hull_meV_per_atom": 120, "magnetic_order": "none"}, "notes_on_the_results": {"notes": ["Within 1.5 eV of the Fermi level the density of states, per eV and atom and averaged over about 0.1 eV, is highest (0.38) at +1.25 eV. Within 1.5 eV of the Fermi level it is lowest (0.27) at −1.05 eV.", "The remaining notes are on the crystal's structure and ground state.", "Another structure of this formula, one built by analogy in space group Fddd, lies 28 meV per atom below the crystal."]}, "run_times": {"this_property": ["Our DFT code, r²SCAN single point with density of states (3 atoms, 13×13×13 k-mesh, 23×23×23 k-mesh for the density of states): 23 s on 4 vCPUs (AMD EPYC)."]}}